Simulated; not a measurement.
{"formula": "VRh6Zn5", "space_group": "Cmmm", "property": "optical response and colour of a metal", "method": {"name": "r²SCAN", "program": "dft", "known_error": "In our tests on 21 metals, its reflectance near 633 nm missed the measured one by 4 percentage points in the median, but by 19 to 28 in copper, TiN and AuAl₂, and in an earlier test by 38 in VN."}, "notes": ["The spectrum is that of independent particles, without local fields or spin–orbit coupling. The free electrons' damping isn't calculated, but taken as 0.1 eV. The transitions between bands are smeared by 0.1 eV, and their lifetimes, which would smooth peaks and dips, are left out.", "A reflectance is a flat surface's at normal incidence, and the colour is that of its mirror reflection in daylight. They and ε are means over polarisations. The film is free-standing and has that mean ε, and the sunlight is AM1.5G. The sphere is far smaller than the wavelength, and a value for a range is a mean over photon energy.", "The lowest plasmon is taken as the first energy at which ε₁ rises through zero with an ε₂ under 2, or under 5 if that zero is sharp. The strongest peak of energy loss can lie far higher. Over 8 eV ε₁ often grazes zero, so the plasmon can be many eV wide, and another zero could have counted. Its energy hasn't been tested against measurement."], "values": {"unscreened_plasma_energy_of_free_electrons_eV": 3.96, "least_unscreened_plasma_energy_over_polarisations_eV": 3.52, "polarisation_of_plasmon_and_onset": "along a", "lowest_plasmon_eV": 18.7, "interband_onset_eV": null, "reflectance_percent": {"450 nm": 59, "550 nm": 60, "633 nm": 60, "650 nm": 60}, "permittivity_at_633_nm": {"ε1": -0.19, "ε2": 29}, "interband_ε2": {"0.5 eV": 65, "0.75 eV": 42, "1 eV": 35, "1.25 eV": 33, "1.5 eV": 33, "2 eV": 28, "3 eV": 18, "5 eV": 6.0}, "plasmonic_quality_−ε1/ε2_at_633_nm": 0.01, "colour_CIELAB": {"L*": 82, "a*": -1, "b*": 0, "C*": 1}, "sunlight_absorbed_by_an_opaque_piece_percent": 39, "daylight_through_a_10_nm_film_percent": 16, "width_of_hyperbolic_range_eV": 0.0, "absorption_of_a_small_sphere_in_water_um2_per_um3": {"400 to 700 nm": 12, "700 to 1350 nm": 4.1}, "mean_interband_ε2_from_800_to_2500_nm": 38}, "structure": {"cell": {"a": 4.22, "b": 12.624, "c": 5.985}, "sites": [["V", "2a", 0, 0, 0], ["Rh", "4l", 0, 0.5, 0.2452], ["Rh", "8n", 0, 0.1633, 0.2477], ["Zn", "2d", 0, 0, 0.5], ["Zn", "4i", 0, 0.3315, 0], ["Zn", "4j", 0, 0.3327, 0.5]], "relaxed_in": "r²SCAN", "starting_structure": "a calculated one from the Alexandria database"}, "ground_state": {"method": "r²SCAN", "program": "dft", "energy_above_hull_meV_per_atom": 0, "magnetic_order": "none"}, "notes_on_the_results": {"notes": ["The free electrons' plasma energy is 3.96 eV (4.6 along a, 3.5 along b and 3.6 along c). The plasmon is given for light polarised along a, where the crystal conducts best. That polarisation's ε₁ first rises through zero at 0.95 eV, but with an ε₂ of 34 that is too damped to count as a plasmon. The lowest zero that is sharp, or has little loss, is the plasmon at 18.70 eV.", "For light polarised along a, the ε₂ of the transitions between bands is already over 1 at 0.3 eV, the lowest energy that is looked at, so no onset is given. A clear window, in which it stays under 1 just above the plasmon, is looked for only where the plasmon lies under 5 eV.", "At 633 nm, by axis, ε is −1.5 + 29i along a, 0.28 + 30i along b and 0.62 + 27i along c. Depending on the polarisation, it reflects 61% along a, 60% along b and 58% along c, a contrast of 2 points by the unrounded values.", "The absorption of a small sphere of it in water has no strong, clear peak between 0.5 and 5 eV, but rises to 78 μm² per μm³ by 5 eV. The sphere's plasmon needs ε₁ near −3.5 and a small ε₂.", "From 7.12 eV to 7.79 eV, ε₁ is negative for one polarisation and positive for another, and that is the widest of several such stretches. But to count as hyperbolic it has to be larger in size than ε₂ in both, and no such range is 0.05 eV wide. Within that stretch it comes nearest at 7.28 eV, where ε is 0.02 + 4.2i along a, −0.17 + 4.2i along b and 0.17 + 4.0i along c."]}, "run_times": {"this_property": ["r²SCAN single point with independent-particle optics (12 atoms, 420 k-points, 210-point k-mesh for the optics, 175 bands, k·p interpolation between the k-points): 4.6 min on 4 vCPUs (AMD EPYC)."]}}